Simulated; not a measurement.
{"formula": "Ca2MgZn4Ge3", "space_group": "P-4m2", "property": "Bader charges", "method": {"name": "r²SCAN, with Bader's analysis of the density", "program": "our DFT code", "known_error": "In our tests on over 100 crystals, our DFT code's and VASP's mean charges of an element differed by 0.01 e in the median, and by about 0.3 e at most, in perchlorates, where our DFT code's match a calculation with all the electrons."}, "notes": ["Sites are numbered by element in the order of the structure's list, and are given only where an element's atoms differ by 0.05 e or more.", "A Bader charge is not an oxidation state: in a salt it's usually smaller, and in an alloy it also counts how the atoms share the space.", "Our own script averages the atoms' charges, and gives any maximum of the density on a bond between two like atoms of a non-metal or metalloid to those atoms.", "Electrons between the atoms, as in an electride, count as an atom's unless the density has a maximum there."], "structure": {"cell": {"a": 4.171, "c": 11.083}, "sites": [["Ca", "2g", 0, 0.5, 0.2636], ["Mg", "1a", 0, 0, 0], ["Zn", "1c", 0.5, 0.5, 0.5], ["Zn", "1d", 0, 0, 0.5], ["Zn", "2g", 0, 0.5, 0.8552], ["Ge", "1b", 0.5, 0.5, 0], ["Ge", "2g", 0, 0.5, 0.6352]], "relaxed_in": "r²SCAN", "starting_structure": "a calculated one from the Alexandria database"}, "values": {"mean_charges_e": {"Ca": 1.4, "Mg": 1.48, "Zn": -0.29, "Ge": -1.04}, "charges_of_unlike_sites_e": {"Zn1": 0.16, "Zn2": 0.15, "Zn3": -0.74, "Ge1": -1.08, "Ge2": -1.02}, "mean_basin_volumes_Å3": {"Ca": 14.5, "Mg": 7.0, "Zn": 19.7, "Ge": 26.1}}, "ground_state": {"method": "r²SCAN", "program": "our DFT code", "energy_above_hull_meV_per_atom": 54, "magnetic_order": "none"}, "run_times": {"this_property": ["Our DFT code, r²SCAN single point with Bader charges (10 atoms, 432 k-points): 35 s on 4 vCPUs (AMD EPYC)."]}}